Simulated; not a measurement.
{"material": "Na(110) on Zr-ended SrZrO₃(010) (orthorhombic perovskite structure)", "family": "metal films on oxides and halides", "design": {"metal": "Na(110)", "substrate": "SrZrO3(010):Zr"}, "interface": "Na(110) on Zr-ended SrZrO₃(010) (orthorhombic perovskite structure)", "metal_structure": "bcc", "model": "A clean film on a clean face, at 0 K. It is strained to a common cell with at least six of its atoms to a layer, and never to a smaller one or a multiple of that, even where the two lattices match, so it usually meets the face at many different sites. The work of adhesion is the work to part them, or twice the metal's surface energy if that is less. The contact angle follows from it by the Young–Dupré equation.", "method": "r²SCAN+rVV10 with PAW at 450 eV, in the DFT code. The learned potential PET-MAD searched for the face's reconstruction and the film's placing, and DFT relaxed the lowest that it found, with the ceramic's lower half held and the film's outer layers rigid. There is no dipole correction. Each material's crystal and surface energy, and an insulator's band edges, were calculated once beforehand, and aren't among this design's timed runs.", "check_against_measurements": {"summary": "The work of adhesion was compared with published wetting, mostly read at second hand (Harding 1970, Ogino 1973, Li 1992, Gladkikh 2015, and others). Nearly all is of liquid drops, whose works were divided by 0.78, the median ratio of the liquids' measured tensions to the calculated surface energies. On 46 pairs, changes were 0.73 J/m² off, against 0.84 for predicting none, but changes of substrate alone were no better than predicting none, and Fe, Co and Ni on silica came out about 1 J/m² too low. So the least change is supported only for a change of metal. A single contact angle, fitted to all pairs, does better, at 0.60. Pairs that reacted in the laboratory were left out, though some are allowed here, such as Ti on MgO. The angle was not scored, and the height and the barrier are unchecked. Three pairs that were found later, on Y₂O₃ and BaTiO₃, were missed by 0.4 to 0.6 J/m², and leave those figures nearly as they are. Only 16 of the listed crystals were compared, so the rest are unchecked, as are films of Sb, Bi and compounds.", "properties": {"work of adhesion": {"bar": "missed, with an error in a change of 0.73 J/m² where at most 0.45 was allowed, and 73% of signs right where 80% were needed", "least_change_taken_as_resolved": "0.8 J/m²"}}, "failed": {"a work of adhesion's change between two substrates": "an error in a change of 0.68 J/m², against a bar of 0.45 and 0.60 for predicting no change"}}, "warnings": ["This face's ending names its highest atoms, or an ionic crystal's highest cation, which needn't make up its whole outer plane.", "A barrier below about 1 eV may be no barrier at all, since r²SCAN's Fermi level stops near its own conduction edge, which lies up to 0.8 eV below HSE06's."], "caution": "Some of these results are doubtful; see the notes after them.", "work_of_adhesion_J_per_m2": 0.53, "work_to_part_J_per_m2": 0.66, "work_to_part_before_sides_relax_J_per_m2": 0.96, "work_to_part_by_PET_MAD_J_per_m2": 0.57, "given_back_as_sides_relax_J_per_m2": {"film": 0.17, "ceramic": 0.13}, "contact_angle_degrees": 0, "metal_surface_energy_J_per_m2": 0.26, "ceramic_surface_energy_mean_of_both_faces_J_per_m2": 1.45, "first_layer_above_highest_ceramic_atom_angstrom": 2.07, "first_layer_to_nearest_ceramic_atom": {"Na–Sr": {"least_angstrom": 3.87, "mean_angstrom": 4.53, "film_atoms": 8, "film_atoms_near_the_least": 4, "near_means_within_angstrom": 0.35}, "Na–O": {"least_angstrom": 2.35, "mean_angstrom": 2.75, "film_atoms": 8, "film_atoms_near_the_least": 6, "near_means_within_angstrom": 0.35}, "Na–Zr": {"least_angstrom": 3.2, "mean_angstrom": 3.4, "film_atoms": 8, "film_atoms_near_the_least": 6, "near_means_within_angstrom": 0.35}}, "in_the_top_angstrom_of_a_cell_of_the_bare_face": "4 O and 2 Zr", "area_angstrom2": 100.9, "film_principal_strains": [0.0292, -0.0216], "angle_as_laid_between_film_shortest_in_plane_bond_and_face_shortest_repeat_degrees": 36.6, "k_mesh": [4, 2, 1], "electron_barrier_with_HSE06_edges_eV": 0.52, "ceramic_HSE06_gap_on_its_mesh_eV": 5.34, "barrier_range_over_the_middle_atoms_eV": 0.52, "barrier_definition": "The bulk's HSE06 conduction edge, lined up on the electrostatic potential at the slab's middle atoms, less the slab's r²SCAN+rVV10 Fermi level. The range is the span of those atoms' line-ups. That span is between single sites of a thin, relaxed slab, and isn't the mean's error. In 173 test designs the innermost atoms alone moved the mean by at most about 0.25 eV.", "bulk_HSE06_and_r2SCAN_edges_seconds_on_16_CPUs": 61, "crystals": ["SrZrO₃ is indexed in Pnma, with a = 5.824 Å, b = 8.187 Å, c = 5.776 Å, as DFT relaxed it. It started from the Crystallography Open Database's entry 1528398, which PET-MAD relaxed first."], "structure_relaxed_by_PET_MAD": {"cell_angstrom": [[0.0, 5.824, 0.0], [-17.328, 0.0, 0.0], [0.0, 0.0, 28.469]], "elements": ["Sr", "Sr", "Sr", "Sr", "Sr", "Sr", "O", "O", "O", "O", "O", "O", "O", "O", "O", "O", "O", "O", "Zr", "Zr", "Zr", "Zr", "Zr", "Zr", "O", "O", "O", "O", "O", "O", "Sr", "Sr", "Sr", "Sr", "Sr", "Sr", "O", "O", "O", "O", "O", "O", "O", "O", "O", "O", "O", "O", "Zr", "Zr", "Zr", "Zr", "Zr", "Zr", "O", "O", "O", "O", "O", "O", "Na", "Na", "Na", "Na", "Na", "Na", "Na", "Na", "Na", "Na", "Na", "Na", "Na", "Na", "Na", "Na", "Na", "Na", "Na", "Na", "Na", "Na", "Na", "Na", "Na", "Na", "Na", "Na", "Na", "Na", "Na", "Na"], "positions_angstrom": [[-8.565, 0.253, 5.641], [-2.788, 0.253, 5.641], [-14.341, 0.253, 5.641], [-11.652, 3.165, 5.641], [-5.876, 3.165, 5.641], [-0.1, 3.165, 5.641], [-8.253, 2.742, 5.5], [-2.477, 2.742, 5.5], [-14.029, 2.742, 5.5], [-6.187, 5.655, 5.5], [-0.411, 5.655, 5.5], [-11.963, 5.655, 5.5], [-9.859, 4.632, 7.201], [-4.083, 4.632, 7.201], [-15.635, 4.632, 7.201], [-10.357, 1.72, 7.201], [-4.581, 1.72, 7.201], [-16.133, 1.72, 7.201], [-8.67, 2.943, 7.485], [-2.894, 2.943, 7.485], [-14.446, 2.943, 7.485], [-11.546, 0.031, 7.485], [-5.77, 0.031, 7.485], [-17.322, 0.031, 7.485], [-7.43, 1.245, 7.846], [-1.654, 1.245, 7.846], [-13.206, 1.245, 7.846], [-7.01, 4.157, 7.846], [-1.234, 4.157, 7.846], [-12.786, 4.157, 7.846], [-8.634, 5.651, 9.669], [-2.807, 5.684, 9.658], [-14.346, 5.691, 9.616], [-5.865, 2.776, 9.616], [-0.084, 2.767, 9.654], [-11.582, 2.738, 9.671], [-9.07, 3.0, 9.611], [-3.292, 3.0, 9.631], [-14.929, 3.004, 9.613], [-11.149, 0.089, 9.612], [-5.286, 0.093, 9.612], [-16.916, 0.095, 9.631], [-7.059, 4.247, 11.339], [-1.312, 4.251, 11.412], [-12.924, 4.27, 11.206], [-7.289, 1.359, 11.199], [-1.571, 1.338, 11.425], [-13.157, 1.333, 11.349], [-11.496, 5.746, 11.592], [-5.763, 5.827, 11.549], [-17.258, 5.822, 11.587], [-8.715, 2.833, 11.588], [-2.954, 2.913, 11.587], [-14.454, 2.916, 11.548], [-10.266, 1.567, 11.903], [-4.455, 1.605, 12.044], [-16.034, 1.614, 12.0], [-9.944, 4.481, 11.902], [-4.176, 4.532, 11.994], [-15.761, 4.514, 12.052], [-2.971, 0.16, 13.437], [-5.535, 3.242, 13.5], [-7.148, 0.975, 14.822], [-9.32, 4.531, 14.314], [-10.834, 1.607, 14.33], [-12.993, 3.887, 14.794], [-14.65, 0.323, 13.483], [0.093, 3.062, 13.444], [-0.313, 0.51, 16.308], [-2.517, 3.427, 16.3], [-4.506, 0.642, 17.046], [-6.822, 3.767, 17.049], [-9.104, 0.925, 17.389], [-11.038, 3.837, 17.382], [-13.319, 0.848, 17.04], [-15.635, 3.549, 17.035], [-2.48, 0.803, 19.993], [-4.646, 3.715, 19.993], [-6.812, 0.803, 19.993], [-8.978, 3.715, 19.993], [-11.144, 0.803, 19.993], [-13.311, 3.715, 19.993], [-15.477, 0.803, 19.993], [-0.314, 3.715, 19.993], [-0.314, 0.803, 22.969], [-2.48, 3.715, 22.969], [-4.646, 0.803, 22.969], [-6.812, 3.715, 22.969], [-8.978, 0.803, 22.969], [-11.144, 3.715, 22.969], [-13.31, 0.803, 22.969], [-15.477, 3.715, 22.969]]}, "structure_relaxed_by_DFT": {"cell_angstrom": [[0.0, 5.824, 0.0], [-17.328, 0.0, 0.0], [0.0, 0.0, 28.469]], "elements": ["Sr", "Sr", "Sr", "Sr", "Sr", "Sr", "O", "O", "O", "O", "O", "O", "O", "O", "O", "O", "O", "O", "Zr", "Zr", "Zr", "Zr", "Zr", "Zr", "O", "O", "O", "O", "O", "O", "Sr", "Sr", "Sr", "Sr", "Sr", "Sr", "O", "O", "O", "O", "O", "O", "O", "O", "O", "O", "O", "O", "Zr", "Zr", "Zr", "Zr", "Zr", "Zr", "O", "O", "O", "O", "O", "O", "Na", "Na", "Na", "Na", "Na", "Na", "Na", "Na", "Na", "Na", "Na", "Na", "Na", "Na", "Na", "Na", "Na", "Na", "Na", "Na", "Na", "Na", "Na", "Na", "Na", "Na", "Na", "Na", "Na", "Na", "Na", "Na"], "positions_angstrom": [[-8.565, 0.253, 5.641], [-2.788, 0.253, 5.641], [-14.341, 0.253, 5.641], [-11.652, 3.165, 5.641], [-5.876, 3.165, 5.641], [-0.1, 3.165, 5.641], [-8.253, 2.742, 5.5], [-2.477, 2.742, 5.5], [-14.029, 2.742, 5.5], [-6.187, 5.655, 5.5], [-0.411, 5.655, 5.5], [-11.963, 5.655, 5.5], [-9.859, 4.632, 7.201], [-4.083, 4.632, 7.201], [-15.635, 4.632, 7.201], [-10.357, 1.72, 7.201], [-4.581, 1.72, 7.201], [-16.133, 1.72, 7.201], [-8.67, 2.943, 7.485], [-2.894, 2.943, 7.485], [-14.446, 2.943, 7.485], [-11.546, 0.031, 7.485], [-5.77, 0.031, 7.485], [-17.322, 0.031, 7.485], [-7.43, 1.245, 7.846], [-1.654, 1.245, 7.846], [-13.206, 1.245, 7.846], [-7.01, 4.157, 7.846], [-1.234, 4.157, 7.846], [-12.786, 4.157, 7.846], [-8.619, 5.625, 9.634], [-2.82, 5.675, 9.638], [-14.384, 5.671, 9.605], [-5.831, 2.758, 9.602], [-0.067, 2.762, 9.636], [-11.599, 2.714, 9.636], [-9.112, 2.998, 9.591], [-3.304, 3.006, 9.613], [-14.919, 2.994, 9.595], [-11.106, 0.087, 9.592], [-5.296, 0.08, 9.594], [-16.911, 0.1, 9.613], [-7.072, 4.221, 11.274], [-1.312, 4.249, 11.334], [-12.907, 4.257, 11.152], [-7.309, 1.343, 11.144], [-1.576, 1.337, 11.351], [-13.141, 1.312, 11.271], [-11.513, 5.725, 11.559], [-5.782, 5.806, 11.547], [-17.292, 5.812, 11.578], [-8.701, 2.811, 11.555], [-2.925, 2.901, 11.578], [-14.435, 2.893, 11.548], [-10.265, 1.56, 11.898], [-4.475, 1.614, 11.953], [-16.028, 1.615, 11.957], [-9.946, 4.473, 11.892], [-4.185, 4.53, 11.954], [-15.744, 4.523, 11.955], [-3.108, 0.15, 13.501], [-5.516, 3.189, 13.438], [-6.97, 0.916, 15.0], [-9.345, 4.741, 14.151], [-10.82, 1.807, 14.172], [-13.16, 3.852, 14.974], [-14.71, 0.274, 13.452], [0.216, 3.058, 13.497], [-0.369, 0.548, 16.245], [-2.48, 3.463, 16.227], [-4.394, 0.647, 17.116], [-6.832, 3.775, 16.979], [-9.182, 0.932, 17.36], [-10.959, 3.847, 17.352], [-13.313, 0.868, 16.97], [-15.751, 3.554, 17.091], [-2.485, 0.802, 20.028], [-4.651, 3.714, 20.028], [-6.817, 0.802, 20.028], [-8.983, 3.714, 20.028], [-11.149, 0.802, 20.028], [-13.315, 3.714, 20.028], [-15.481, 0.802, 20.028], [-0.319, 3.714, 20.028], [-0.319, 0.802, 23.005], [-2.485, 3.714, 23.005], [-4.651, 0.802, 23.005], [-6.817, 3.714, 23.005], [-8.983, 0.802, 23.005], [-11.149, 3.714, 23.005], [-13.315, 0.802, 23.005], [-15.481, 3.714, 23.005]]}, "work_of_adhesion_is_capped": "The calculated work to part is larger than the metal's own work of cohesion, so the work of adhesion is the latter. The work to part is the interface's, and a margin of under about 0.1 J/m² doesn't settle which would break first.", "notes_on_the_results": {"warnings": ["The first layer's atoms have moved sideways against one another by 0.9 Å in rms, so that layer has turned or rearranged under the rest of the film, and the results are for that structure. In PET-MAD this placing takes 0.57 J/m² to part, against a median of 0.57 for all 16."]}, "run_times": ["search of a film's placings with PET-MAD (92 atoms): 64 s on 16 vCPUs (AMD EPYC).", "r²SCAN+rVV10 relaxation of a slab, 5 runs (32 to 92 atoms): 25 to 221 s each on 16 vCPUs (AMD EPYC, Intel Xeon).", "r²SCAN+rVV10 levels of a slab (92 atoms): 82 s on 16 vCPUs (Intel Xeon)."]}